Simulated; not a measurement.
{"formula": "LiBa4Ta3O12", "space_group": "P6_3mc", "property": "the electronic and static permittivities, Born charges and optical vibrations at Γ", "method": {"name": "the dielectric response, starting from the crystal as relaxed in revPBE+D3", "program": "our DFT code", "run_in": "revPBE+D3", "as_run": ["Our DFT code calculated the response to a field and the vibrations at Γ by perturbation theory in revPBE+D3, for the relaxed crystal. The k-mesh may be coarse for the vibrations. It wasn't refined further, since a small error in their forces would change the static permittivity by under 4%."], "by_quantity": ["birefringence: revPBE+D3, of the electrons alone, at long wavelengths; in size", "refractive index: revPBE+D3, of the electrons alone, at long wavelengths"], "in_general": "Perturbation theory gives the electronic permittivity and, except in most magnets, the Born charges. Where it can't take the ground state's functional, another stands in. Harmonic vibrations give the ions' part. Against measurements, r²SCAN's electronic permittivity was typically 5% off (HSE06's 2%), at worst 31% high or 66% low, and the top frequency 3%. Across 120 crystals, r²SCAN's static permittivity was typically 4% off below 20, and 21% above. Our DFT code gives the electrons' response and force constants. A repeat uses VASP. Our own scripts take slopes where runs give only forces or Berry phases, impose symmetry and sum rules, find the modes, and apply Gonze and Lee's formulas."}, "notes": ["Our DFT code calculated the response to a field and the vibrations at Γ by perturbation theory in revPBE+D3, for the relaxed crystal. The k-mesh may be coarse for the vibrations. It wasn't refined further, since a small error in their forces would change the static permittivity by under 4%."], "structure": {"cell": {"a": 5.803, "c": 19.15}, "sites": [["Li", "2a", 0, 0, 0.0234], ["Ba", "2a", 0, 0, 0.1862], ["Ba", "2b", "1/3", "2/3", 0.0447], ["Ba", "2b", "1/3", "2/3", 0.4418], ["Ba", "2b", "1/3", "2/3", 0.8204], ["Ta", "2a", 0, 0, 0.3802], ["Ta", "2b", "1/3", "2/3", 0.25], ["Ta", "2b", "1/3", "2/3", 0.6229], ["O", "6c", 0.1689, 0.8311, 0.3108], ["O", "6c", 0.1725, 0.8275, 0.5709], ["O", "6c", 0.16, 0.84, 0.9326], ["O", "6c", 0.499, 0.501, 0.1926]], "relaxed_in": "revPBE+D3", "starting_structure": "a measured one from the Crystallography Open Database"}, "values": {"electronic_permittivity": 4.65, "static_permittivity": 40.3, "refractive_index": 2.157, "birefringence": 0.068, "lowest_optical_vibration_at_Γ_in_cm⁻¹": 34, "highest_vibration_at_Γ_without_the_longitudinal_shift_in_cm⁻¹": 831, "highest_vibration_at_Γ_with_the_longitudinal_shift_in_cm⁻¹": 831}, "notes_on_the_results": {"notes": ["Electronic permittivity ε∞, with the ions held: 4.75 in the plane of a and b and 4.46 along c, with a mean of 4.65. Well below the gap and above the vibrations, the mean gives a refractive index of 2.157, and the birefringence is 0.068, with the lower index for a field along c.", "Born charges in e, as means over directions, with their range over an element's sites: Li +1.29, Ba +2.73 to +3.13, Ta +6.16 to +7.21, O −2.92 to −2.44.", "Static permittivity, with the ions free and the cell held: 46.8 in the plane of a and b and 27.4 along c, with a mean of 40.3. Of the 35.7 that the ions add to the mean, 12.2 comes from the vibration at 177 cm⁻¹ (kinetic energy 72% O and 26% Ta), 7.14 from that at 124 cm⁻¹ (65% Ba, 20% O and 15% Ta) and 4.85 from that at 79 cm⁻¹ (78% Ba and 12% O). The polar vibrations' mean frequency, weighted by what each adds and taken over inverse squares, is 128 cm⁻¹.", "Optical vibrations at Γ, without the longitudinal shift, run from 34 to 831 cm⁻¹, and number 117. The lowest one's kinetic energy is 50% Ta, 34% Ba and 16% O, and the highest one's 98% O. With the field that a long polar wave brings, the polar vibrations reach 829 cm⁻¹ at most, so the highest frequency is still the 831 of one that isn't polar."]}, "run_times": {"this_calculation": ["Our DFT code, revPBE+D3 DFPT Γ-point phonons, permittivity and Born charges with their ground state (40 atoms, 32 k-points, 32-point k-mesh for the density and further k-points of its own for the field's response): 4.7 min on 16 vCPUs (Intel Xeon)."]}}